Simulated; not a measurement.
{"film": "amorphous Ga–Zn oxide (Ga:Zn = 1:2)", "defect": "one added H", "method": "Plane-wave PAW DFT in VASP 6.6.1, with the potentials In_d, Ga_d_GW, Zn, O and H, at 450 eV, in a periodic amorphous cell of about 72 metal atoms, made self-consistent at the one k-point (¼, ¼, ¼). Each run begins with a rough one in PBEsol, which in a charged cell gives a BRMIX warning, as it starts from neutral atoms. Every run is a single point at a structure that r²SCAN relaxed in our DFT code, in a cell that a learned potential had quenched. A defect's structure is a minimum from a search about one site. It needn't be the lowest there, nor its charge the stable one. The cell has one defect for about 100 O, and a uniform background cancels any charge. Its O are matched to the perfect film's by the least movement, which also names any vacant site, and a distance from the defect is from the nearest of that site and its H. r²SCAN and LAK are meta-GGAs, and HSE06 is a screened hybrid. A quadrupole coupling, as NMR sees it, is C_Q = eQV_zz/h, where V_zz is the largest principal value in size of the electric field gradient at the nucleus, with the atoms at rest and no spin. η is that tensor's asymmetry, from 0 to 1, and near 1 the sign of C_Q means little. Q is 2.85783 for ²H, −25.58 for ¹⁷O, 772 for ¹¹⁵In, 107 for ⁷¹Ga and 122 for ⁶⁷Zn, in mb (Pyykkö, Mol. Phys. 116, 1328, 2018), the last good to 8%. The cores are frozen, so their polarisation is left out. The atoms described are any H, any hydroxyl's O, the nearest metal to any H on metal and, where electrons are trapped, the nearby metal or pair of metals whose spheres gain most s electrons in r²SCAN. Beside an H, those must also match the metals that hold the electrons in our DFT code. If that leaves no O or no metal, the most changed one is added, which is that within 4 Å whose 1s level the defect moves most, up or down. In, Ga and Zn count as bonded to O within 2.65, 2.35 and 2.5 Å, and to H within 2.45, 2.2 and 2.25, and H to O within 1.3.", "film's_making": "The film is modelled by 7 cubic, periodic and stoichiometric cells of 156 atoms, with no surface and no hydrogen of their own. A learned potential cooled each from a melt, at 30 K/ps from 1,900 to 700 K, at no pressure. Most compositions were cooled more slowly, but those like this one then tend to crystallise. 1 more of this film's cells was dropped for beginning to crystallise. r²SCAN relaxed the cells to zero pressure, though a cube keeps a shear stress of about 1 GPa, and aged them: it put a vacancy (neutral, and +2) or a proton at each O, or a hydride beside each metal atom, relaxed, undid that and relaxed again, and kept any form that was over 0.04 eV lower with no O–O or metal–metal bond. A wider search can still find lower ones. A sputtered or ALD film isn't made so, and its structure may differ.", "known_errors": "Against PySCF's r²SCAN with all electrons in 11 small molecules, the gradients at In, Ga and Zn were on average 10 to 12% too small with the usual potentials, and 2 to 4% with semicore ones, which free the next s and p shells. With either they were about 4% too small at O, and 3% too large at H. In four cells of amorphous InGaZnO₄, semicore potentials raised In's by 10%, Ga's by 9% and Zn's by 4%. No value here is corrected for that. In five defects' cells with the usual potentials, a cutoff of 600 eV or four k-points moved an element's in r²SCAN by under 1% on average. No larger cell was tried, and no second code has repeated a film.", "lab_check": "Against seven measured couplings of Zn, Ga and O in crystalline oxides and hydroxides, r²SCAN's median miss was 20%, which misses our bar of 15%, LAK's 20% and HSE06's 18%. r²SCAN's were 20 to 26% too small at three Ga, 43% at the one Zn, and up to 17% too large at three O. With semicore potentials, which we tried afterwards, its median miss was 18%. We found none at In or H, or in a film.", "series": "Quadrupole couplings: added H atoms in amorphous Ga–Zn oxide (Ga:Zn = 1:2)", "cell": {"name": "cell 5, site 138", "atoms_with_no_defect": "Ga24 Zn48 O84", "side_Å": 12.67, "film's_density_g/cm³": 5.14}, "charge": "+1", "hydrogen_is": "a hydroxyl", "atoms_within_4_Å_of_the_defect_or_described_below,_by_their_numbers_in_this_cell,_xyz_in_Å": "H 156: 0.00 0.00 0.00; O 130: 0.72 -0.12 0.64; O 88: -2.28 -0.46 0.10; Zn 48: 0.07 1.06 2.22; Zn 66: 2.37 0.78 0.02; Zn 38: 0.28 -1.90 1.60; O 74: -0.96 1.65 -1.63; Zn 63: -2.39 1.44 -0.22; Zn 41: -0.90 -0.12 -2.66; O 143: -1.65 1.73 1.58; O 86: -0.76 -1.89 -2.04; Ga 11: -2.02 -2.09 -0.68; O 145: -0.61 -0.77 2.92; Zn 33: -2.34 -0.27 1.99; O 138: 2.19 1.89 -1.56; O 78: -1.19 -2.99 0.69; Ga 2: 0.58 2.34 -2.44; O 101: 2.46 2.43 1.25; O 112: 0.45 0.77 -3.78", "nuclei": [{"nucleus": "²H of atom 156", "is": "a hydroxyl's H", "neighbours_(and_how_many_O_each_metal_has)": "nearest O at 0.973 and 2.33 Å; its O has Zn at 1.97 Å (4 O), Zn at 2.07 Å (4 O), Zn at 2.08 Å (4 O)", "C_Q_MHz": {"r²SCAN": 0.28, "LAK": 0.281, "HSE06": 0.281}, "η": {"r²SCAN": 0.01, "LAK": 0.01, "HSE06": 0.01}}, {"nucleus": "¹⁷O of atom 130", "is": "a hydroxyl's O", "neighbours_(and_how_many_O_each_metal_has)": "Zn at 1.97 Å (4 O), Zn at 2.07 Å (4 O), Zn at 2.08 Å (4 O); H at 0.973 Å", "from_the_defect_Å": 0.97, "in_the_perfect_film": "Zn at 1.86 Å (4 O), Zn at 1.88 Å (4 O), Zn at 1.91 Å (4 O)", "moved_from_there_Å": 0.17, "in_the_perfect_film_in_r²SCAN": {"C_Q_MHz": 4.62, "η": 0.32}, "C_Q_MHz": {"r²SCAN": -5.7, "LAK": -6.0, "HSE06": -5.75}, "η": {"r²SCAN": 0.3, "LAK": 0.24, "HSE06": 0.31}}, {"nucleus": "⁶⁷Zn of atom 38", "is": "the most changed metal within 4 Å", "neighbours": "O at 1.87, 1.96, 2.05 and 2.07 Å; nearest metal Ga at 2.89 Å", "from_the_defect_Å": 2.5, "in_the_perfect_film": "O at 1.86, 1.88, 2.09 and 2.15 Å; nearest metal Ga at 2.92 Å", "moved_from_there_Å": 0.2, "in_the_perfect_film_in_r²SCAN": {"C_Q_MHz": -35.9, "η": 0.64}, "C_Q_MHz": {"r²SCAN": -28.8, "LAK": -28.9, "HSE06": -30.3}, "η": {"r²SCAN": 0.04, "LAK": 0.04, "HSE06": 0.03}}], "other_atoms_within_4_Å": {"columns": "the atom (and its neighbours), its distance from the defect in Å, C_Q in MHz in the perfect film in r²SCAN, the same here in r²SCAN, LAK and HSE06, and η here in r²SCAN", "rows": ["O 88 (GaZn2) 2.33 4.39 4.40 4.07 4.57 0.58", "Zn 48 (4 O) 2.46 33.1 -18.8 -19.3 -19.5 0.93", "Zn 66 (4 O) 2.49 37.2 18.2 18.5 18.5 0.74", "O 74 (GaZn3) 2.51 -3.12 -2.81 -2.62 -2.98 0.59", "Zn 63 (4 O) 2.80 -13.8 -15.9 -16.2 -16.7 0.42", "Zn 41 (4 O) 2.81 -22.0 -20.9 -21.1 -21.9 0.75", "O 143 (GaZn3) 2.87 -1.84 2.48 2.32 2.59 0.79", "O 86 (Ga2Zn) 2.89 5.79 5.59 5.12 5.83 0.46", "Ga 11 (4 O) 2.99 -11.5 -13.8 -13.8 -14.4 0.39", "O 145 (GaZn3) 3.08 -3.47 -2.51 -2.33 -2.66 0.52", "Zn 33 (4 O) 3.09 14.1 28.3 28.7 28.9 0.96", "O 138 (GaZn3) 3.29 -3.25 -3.51 -3.34 -3.64 0.90", "O 78 (Ga2Zn2) 3.29 2.72 2.19 2.08 2.24 0.39", "Ga 2 (5 O) 3.43 15.4 16.1 16.6 16.6 0.77", "O 101 (Zn4, was Zn5) 3.67 -1.48 2.72 2.52 2.84 0.38", "O 112 (GaZn3) 3.89 3.15 3.14 2.88 3.27 0.25"]}, "run_times": ["r²SCAN ground state, with core levels and field gradients, in VASP, 2 runs (156 to 157 atoms): 429 to 606 s each on 16 vCPUs (AMD EPYC).", "LAK ground state, with core levels and field gradients, in VASP (157 atoms): 794 s on 16 vCPUs (AMD EPYC).", "HSE06 ground state, with core levels and field gradients, in VASP (157 atoms): 3,320 s on 16 vCPUs (Intel Xeon)."]}